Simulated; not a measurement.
{"formula": "Na2Hf(PO4)2", "space_group": "P-3", "property": "spin–orbit splittings at the band edges", "method": {"name": "r²SCAN with spin–orbit coupling", "program": "dft", "known_error": "In our tests on 11 semiconductors with no atom heavier than tellurium, r²SCAN's split-off energies were typically 5% under the measured ones (in Carrier and Wei, arXiv:cond-mat/0403409), while its gaps are usually too narrow, and its spin splittings have had only one test against measurement (Sakano et al., arXiv:1205.3005)."}, "notes": ["The bands, and so the gap, were made self-consistent with spin–orbit coupling, with no atom moved.", "The crystal has an inversion, which with time reversal keeps every level twofold, so no band's spins are split.", "The remaining notes are on the crystal's structure and ground state.", "The gap in r²SCAN is typically 20 to 30% too narrow, by our tests."], "values": {"r²SCAN_gap_without_the_coupling_eV": 5.83, "r²SCAN_gap_with_the_coupling_eV": 5.81, "valence_top_at": "Γ", "conduction_bottom_at": "Γ", "valence_spin_splitting_meV": 0, "valence_spin_splitting_coefficient_α_eV_Å": 0, "conduction_spin_splitting_meV": 0, "conduction_spin_splitting_coefficient_α_eV_Å": 0}, "structure": {"cell": {"a": 4.985, "c": 8.376}, "sites": [["Na", "2d", "1/3", "2/3", 0.3464], ["Hf", "1a", 0, 0, 0], ["P", "2d", "1/3", "2/3", 0.7888], ["O", "2d", "1/3", "2/3", 0.61], ["O", "6g", 0.059, 0.3608, 0.8537]], "relaxed_in": "r²SCAN", "starting_structure": "a calculated one, made by putting other elements into a structure from the Materials Project or the Crystallography Open Database and relaxing it with the learned potential PET-OMat"}, "ground_state": {"method": "r²SCAN", "program": "dft", "energy_above_hull_meV_per_atom": 12, "magnetic_order": "none"}, "notes_on_the_results": {"notes": ["Without the coupling, neither edge is a threefold level that lies clear of the other bands, so no split-off energy is given."]}, "run_times": {"this_property": ["r²SCAN+SOC single point with band energies (13 atoms, 75 k-points, with a search for the band edges over many further k-points): 7 s on 16 vCPUs (Intel Xeon)."]}}